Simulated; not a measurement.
{"formula": "Hf4C2TeSe", "space_group": "P-6m2", "property": "orbital make-up of the electronic states", "method": {"name": "r²SCAN, with Löwdin's projections of the states", "program": "our DFT code", "known_error": "In our tests on 61 crystals, our DFT code and VASP agreed within 0.05 eV on a centre and 1 point on a share nine times in ten, but another choice of orbitals often changes a share by 10 to 60% of itself, and typically moves a centre by 0.1 eV, or by 0.3 for an early metal's d and 0.7 for a metal's p."}, "notes": ["Our DFT code projects the states on free atoms' orbitals, made orthogonal by Löwdin's method, and our own script averages over energy, so counts and shares are approximate.", "A shell's centre is the mean energy of the middle 80% of its filled states, over all its element's atoms, and its marks are the means around their 10% and 90% points. Its count includes its share of the bonds, so a formally empty shell has one too.", "Energies are from the Fermi level, and states are counted down to −17 eV. A shell may have gaps between its marks, so its centre is a mean and needn't be a level. Weight in a distant band can pull a mark far out, and the centre too.", "Densities of states are of both spins, and are converged to about 5%, except beside narrow peaks and in dips. Those at the Fermi level are averaged over about 0.1 eV, so beside a steep edge they take in its tail.", "The rest of the states lies in shells that aren't named, such as most elements' outer s, or in no orbital, as between the atoms. Most metals' empty p shells aren't projected on, so their neighbours' counts and shares take in part of that weight.", "These states are calculated without spin–orbit coupling, which would split Hf 5d, Se 4p and Te 5p."], "structure": {"cell": {"a": 3.478, "c": 12.756}, "sites": [["Hf", "2g", 0, 0, 0.3492], ["Hf", "2h", "1/3", "2/3", 0.1676], ["C", "2i", "2/3", "1/3", 0.2594], ["Te", "1a", 0, 0, 0], ["Se", "1d", "1/3", "2/3", 0.5]], "relaxed_in": "r²SCAN", "starting_structure": "a calculated one from the Open Quantum Materials Database"}, "values": {"filled_shells": {"Hf 5d": {"electrons_per_atom": 3.0, "centre_eV": -3.88, "lower_mark_eV": null, "upper_mark_eV": -0.9}, "C 2p": {"electrons_per_atom": 3.4, "centre_eV": -4.0, "lower_mark_eV": -5.8, "upper_mark_eV": -3.0}, "Te 5s": {"electrons_per_atom": 1.6, "centre_eV": -12.9, "lower_mark_eV": -14.2, "upper_mark_eV": -9.4}, "Te 5p": {"electrons_per_atom": 4.3, "centre_eV": -4.55, "lower_mark_eV": -6.9, "upper_mark_eV": -1.7}, "Se 4p": {"electrons_per_atom": 4.5, "centre_eV": -5.09, "lower_mark_eV": -7.0, "upper_mark_eV": -2.9}}, "states_at_the_fermi_level_per_eV_per_atom": 0.17, "mean_states_per_eV_per_atom_in_ranges_from_the_fermi_level": {"−1.5 to 0 eV": 0.28, "−0.3 to 0 eV": 0.15, "0 to 0.3 eV": 0.2, "0 to 1.5 eV": 0.36}, "shares_at_the_fermi_level_percent": {"Hf 5d": 86, "C 2p": 5, "Te 5p": 3, "Se 4p": 2, "the rest": 4}, "states_at_the_fermi_level_per_eV_per_atom_of_its_element": {"Hf 5d": 0.29, "C 2p": 0.033, "Te 5s": 0.006, "Te 5p": 0.039, "Se 4p": 0.027}}, "ground_state": {"method": "r²SCAN", "program": "our DFT code", "energy_above_hull_meV_per_atom": 16, "magnetic_order": "none"}, "notes_on_the_results": {"notes": ["Part of Hf 5d lies far down, among the s bands, which pull its lower mark down to −10.0 eV, so that isn't given as a value.", "Within 1.5 eV of the Fermi level the density of states, per eV and atom and averaged over about 0.1 eV, is highest (0.46) at +1.35 eV. Within 1.5 eV of the Fermi level it is lowest (0.14) at −0.25 eV."]}, "run_times": {"this_property": ["Our DFT code, r²SCAN single point with density of states (8 atoms, 432 k-points, 2,904-point k-mesh for the density of states): 88 s on 4 vCPUs (AMD EPYC)."]}}